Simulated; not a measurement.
{"formula": "FeV2O6", "space_group": "C2/m", "property": "effective masses", "method": {"name": "r²SCAN+U without spin–orbit coupling or phonons, as the bare bands' conductivity masses, averaged over each edge's carriers at 300 K", "program": "The DFT code and BoltzTraP2 26.3.1"}, "notes": ["A carrier's mass is the harmonic mean over directions.", "The distance to the next band is the least at one k-point, among the states within 0.1 eV of the edge.", "The moments are held in their order, which a real crystal may have lost at 300 K. Another order, even of nearly the same energy, can halve or double a heavy mass.", "Values are capped at 50 mₑ. A heavier mass is only rough, and the interpolation's noise can make it far too light.", "These masses can depend strongly on the U, and with the same U two codes differed by a quarter in one of our tests. Real carriers in such a crystal may hop as small polarons, which are left out.", "The remaining notes are on the crystal's structure and ground state.", "In our tests on oxides, the gap in r²SCAN with a U missed measured ones by 0.5 eV on average, and was about as often too wide as too narrow.", "r²SCAN+U can choose the wrong magnetic order, or give one to a crystal that really has none."], "caution": "Some of these results are doubtful; see the notes after them.", "values": {"electron_mass_mₑ": 5.7, "electron_masses_by_direction_mₑ": {"along b": 2.6, "along a": 8.3, "normal to the ab plane": "over 50"}, "electron_density_of_states_mass_mₑ": 13, "effective_density_of_conduction_states_at_300_K_per_cm3": 1.2e+21, "distance_to_the_next_conduction_band_of_its_spin_eV": 0.0, "hole_mass_mₑ": 28, "hole_masses_by_direction_mₑ": {"along b": 10, "along a": "over 50", "normal to the ab plane": "over 50"}, "hole_density_of_states_mass_mₑ": 20, "effective_density_of_valence_states_at_300_K_per_cm3": 2.2e+21, "distance_to_the_next_valence_band_of_its_spin_eV": 0.83}, "structure": {"cell": {"a": 9.302, "b": 3.493, "c": 6.699, "beta": 110.43}, "sites": [["Fe", "2a", 0, 0, 0], ["V", "4i", 0.1973, 0, 0.6592], ["O", "4i", 0.0398, 0, 0.7256], ["O", "4i", 0.3049, 0, 0.4327], ["O", "4i", 0.3466, 0, 0.886]], "relaxed_in": "r²SCAN+U (U = 2.5 eV on Fe and 1 eV on V)", "starting_structure": "a calculated one from the Alexandria database"}, "ground_state": {"method": "r²SCAN+U", "program": "dft", "energy_above_hull_meV_per_atom": 13, "magnetic_order": "antiferromagnetic", "kind_of_order_is_decided_in_this_method": false}, "notes_on_the_results": {"notes": ["Electrons: 2.56 mₑ along b, 8.31 along a and 86 normal to the ab plane, with a harmonic mean of 5.73. Their density-of-states mass, with all bands and valleys, is 13.0 mₑ. At the edge's own wavevector, the next band of its spin lies 0.05 eV higher. Among the states within 0.1 eV of the edge, that vertical distance falls to zero.", "Holes: 10.1 mₑ along b, 150 along a and over 100000 normal to the ab plane, with a harmonic mean of 28.4. Their density-of-states mass, with all bands and valleys, is 20.0 mₑ. At the edge's own wavevector, the next band of its spin lies 1.00 eV lower. Among the states within 0.1 eV of the edge, that vertical distance falls to about 0.83 eV.", "The magnetic cell is twice as large as the crystal's primitive cell. That folds the bands, so the next band can be the same one, brought from another wavevector.", "The remaining notes are on the crystal's structure and ground state.", "The magnetic order is undecided, since the lowest states are too close to rank with confidence."], "on_the_method": {"known_error": "We have no test on magnets or on bands as narrow as its electrons' and holes', whose masses depend strongly on the functional and the U, and whose real carriers often hop as small polarons."}}, "run_times": {"this_property": ["r²SCAN+U single point with band energies, 6 runs (18 atoms, 242 k-points, spin-polarised): from 13 s (bands at 2 k-points) to 41 s (bands at 285 k-points) on 16 vCPUs (AMD EPYC), summing to 2.8 min.", "BoltzTraP2, band interpolation and Boltzmann transport (18 atoms, 12 bands, 596 irreducible k-points): 11 s on 4 vCPUs (AMD EPYC).", "Together these used 46 vCPU-minutes."]}}